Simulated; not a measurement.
{"material": "La₂Ni₃ on Ga₂AsSb(001)", "family": "metallic compounds on III–V and II–VI semiconductors", "design": {"semiconductor": "Ga2AsSb", "face": "(001)", "contact": "La2Ni3"}, "name": "La₂Ni₃ on Ga₂AsSb(001)", "semiconductor": "Ga2AsSb", "semiconductor_face": "(001)", "contact": "La2Ni3", "contact_structure": "relaxed from COD 1540869", "contact_space_group": "Cmce", "spin": "none, so any magnetic order is left out", "terminating_element": null, "segregated_element": null, "method": "Periodic cells of alternating semiconductor and contact, each with two interfaces and its own orientation of the contact, which takes the strain. The learned potential PET-MAD chose each cell's endings and arrangement. Our DFT code then relaxed all but the semiconductor's middle in r²SCAN (PAW, 480 eV). A barrier joins r²SCAN's Fermi level to the bulk's HSE06 band edges through the electrostatic potential in that middle, with spin–orbit coupling in the valence edge. It and the interface energy are means of the cell's two interfaces. The interface energy is against the bulk semiconductor and the strained contact, whose strain energy is the learned potential's, at the chemical potentials given, which are in the middle of any range that is left free, and against the pure element for any added atoms. That with no reservoir has each cell at the potentials that favour it least, of those that the two crystals allow with the difference between the two mixed elements held as given. A relaxation has settled once its forces are under 0.12 eV/Å and the next step promises under 0.03 eV, or once they are under 0.35 eV/Å and two steps have gained under 0.03 eV.", "check_against_measurements": {"summary": "This method failed its comparison with measurements on such contacts. Against 47 published barriers of cleanly laid contacts on III–V crystals, nearly all pure metals and two on an antimony-covered face, it was 0.30 eV off (root mean square), and 0.19 eV too low on average. The difference between two contacts on one crystal was 0.22 eV off, which is worse than the 0.17 eV of predicting none, though the difference between two semiconductors under one metal did beat that. These compounds, the ordered alloys and interface energies are unchecked. So these values are this method's, and aren't known to be a real contact's.", "properties": {}}, "notes": ["arsenic's chemical potential is against its layers as r²SCAN relaxed them, which lie much further apart than in grey arsenic", "every interface is clean and at 0 K; the search lets the outer 3 to 4 Å of each crystal mix, which for a reactive metal can take up most or all of the contact, as that may be only 11 Å thick", "the search is short and can miss the lowest arrangement, and the barriers have no image lowering or band bending", "the k-mesh is shifted to leave out the zone's centre, so states at a band's very edge aren't sampled; a negative barrier means that the Fermi level lies in the band, and its size is rough", "VASP supplied the band edges' small steps from the k-mesh to the true extrema, and the spin–orbit shift", "the two mixed elements' chemical potentials differ as the energies of formation of GaAs and GaSb do, or as nearly as the contact allows", "Ga₂AsSb is an ordered crystal, which stands for the alloy with equal parts", "a parent compound's calculated gap is 0.2 to 0.4 eV too narrow, so this crystal's is probably narrower than the real alloy's"], "caution": "Some of these results are doubtful; see the notes after them.", "electron_barrier_eV": -0.19, "hole_barrier_eV": 0.6, "hse06_band_gap_eV": 0.41, "interface_energy_J_per_m2": -1.87, "interface_energy_with_no_reservoir_J_per_m2": -1.59, "values_are": "means over the cells", "cells_without_a_result": 0, "barrier_standard_error_eV": 0.21, "barrier_standard_error_is": "from the difference between a cell's two interfaces", "chemical_potentials_against_the_elements_eV": {"Ga": -0.2, "As": -0.63, "Sb": -0.2, "La": -0.34, "Ni": -0.23}, "cells": [{"contact_face": "(001)", "contact_strains_percent": [-3.2, -5.9], "area_angstrom2": 87.2, "formula": "As25Ga41La38Ni48Sb21", "electron_barrier_eV": -0.19, "hole_barrier_eV": 0.6, "interface_energy_J_per_m2": -1.87, "rough_electron_barriers_at_the_semiconductors_upper_and_lower_faces_from_the_field_in_its_middle_eV": [-0.4, 0.02], "k_mesh": [4, 4, 1], "largest_force_eV_per_angstrom": 0.086, "relaxation_settled": true, "thickest_mixed_layer_angstrom": 6.0, "contact_atoms": 86, "contact_atoms_over_3.6_angstrom_from_the_semiconductors": 48, "structure_from_the_learned_potential": {"lattice_angstrom": [[4.176, 8.351, 0.0], [-8.351, 4.176, 0.0], [0.625, -6.953, 44.653]], "species": ["Ni", "La", "La", "La", "As", "Ni", "As", "Ni", "Ni", "As", "Ni", "La", "Ni", "As", "Ga", "Ni", "Sb", "As", "La", "Ga", "La", "La", "Ni", "La", "Ga", "Ga", "Ga", "La", "Sb", "Sb", "Sb", "Sb", "Sb", "Ga", "Ga", "Ga", "Ga", "Ga", "As", "As", "As", "As", "As", "Ga", "Ga", "Ga", "Ga", "Ga", "Sb", "Sb", "Sb", "Sb", "Sb", "Ga", "Ga", "Ga", "Ga", "Ga", "As", "As", "As", "As", "As", "Ga", "Ga", "Ga", "Ga", "Ga", "Sb", "Sb", "Sb", "Sb", "Sb", "Ga", "Ga", "Ga", "Ga", "Ga", "As", "As", "As", "As", "As", "Ga", "Ga", "Ga", "Ga", "Ga", "Sb", "Sb", "Sb", "Sb", "Sb", "Ga", "Ga", "Ga", "Ga", "Ga", "La", "La", "La", "La", "La", "As", "As", "As", "As", "As", "Ni", "Ni", "Ni", "Ni", "La", "Ga", "La", "La", "La", "Ni", "Ni", "Ni", "Ni", "Ni", "Ni", "Ni", "Ni", "La", "La", "La", "La", "Ni", "Ni", "Ni", "Ni", "La", "La", "La", "La", "Ni", "Ni", "Ni", "Ni", "Ni", "Ni", "Ni", "Ni", "La", "La", "La", "La", "Ni", "Ni", "Ni", "Ni", "La", "La", "La", "La", "Ni", "Ni", "Ni", "Ni", "Ni", "Ni", "Ni", "Ni", "La", "La", "La", "La", "Ni", "Ni", "Ni", "Ni"], "cartesian_positions_angstrom": [[-0.972, 6.432, -18.752], [-1.302, 10.93, -16.949], [-1.286, 1.462, -17.47], [-5.844, 8.08, -16.73], [-0.669, 4.762, -16.995], [3.592, 7.373, -16.957], [-4.564, 5.371, -17.061], [-6.924, 4.777, -16.858], [-2.467, 6.324, -16.409], [-2.771, 8.587, -15.798], [-2.808, 3.88, -16.183], [0.323, 7.51, -15.957], [-4.365, 10.236, -15.164], [-3.386, 2.069, -14.742], [2.089, 5.618, -13.957], [-4.126, 8.088, -13.985], [-7.963, 4.284, -14.585], [-6.284, 7.239, -13.853], [-0.753, 3.721, -14.141], [-1.974, 6.879, -13.944], [-4.446, 5.004, -13.882], [-2.248, 9.987, -12.981], [0.111, 6.446, -12.861], [2.02, 8.36, -12.318], [-2.02, 5.515, -11.762], [-6.665, 4.685, -11.713], [-2.339, 2.981, -11.656], [-6.192, 8.397, -11.127], [-4.095, 10.65, -10.385], [-0.124, 1.994, -10.31], [-0.266, 10.426, -10.352], [-4.183, 6.116, -10.348], [0.001, 6.4, -10.27], [-4.025, 8.396, -8.787], [-0.019, 4.216, -8.666], [0.022, 8.455, -8.62], [-4.214, 4.125, -8.658], [4.161, 8.343, -8.547], [-6.26, 4.19, -7.243], [2.149, 4.173, -7.373], [2.071, 8.352, -7.234], [-2.096, 4.153, -7.306], [-2.068, 8.376, -7.279], [-2.096, 10.455, -5.889], [-6.258, 6.288, -5.914], [2.086, 6.237, -5.914], [-2.082, 2.094, -5.888], [-2.092, 6.259, -5.916], [-4.176, 2.088, -4.326], [-4.176, 6.264, -4.326], [-4.176, 10.439, -4.326], [0.0, 2.088, -4.326], [0.0, 6.264, -4.326], [-4.176, 4.176, -2.748], [-4.176, 8.351, -2.748], [0.0, 0.0, -2.748], [0.0, 4.176, -2.748], [0.0, 8.351, -2.748], [-6.264, 4.176, -1.374], [2.088, 4.176, -1.374], [2.088, 8.351, -1.374], [-2.088, 4.176, -1.374], [-2.088, 8.351, -1.374], [-2.088, 10.439, 0.0], [-6.264, 6.264, 0.0], [2.088, 6.264, 0.0], [-2.088, 2.088, 0.0], [-2.088, 6.264, 0.0], [-4.176, 2.088, 1.579], [-4.176, 6.264, 1.579], [-4.176, 10.439, 1.579], [0.0, 2.088, 1.579], [0.0, 6.264, 1.579], [-4.176, 4.176, 3.158], [-4.176, 8.351, 3.158], [0.0, 0.0, 3.158], [0.0, 4.176, 3.158], [0.0, 8.351, 3.158], [-6.264, 4.176, 4.531], [2.088, 4.176, 4.531], [2.088, 8.351, 4.531], [-2.088, 4.176, 4.531], [-2.088, 8.351, 4.531], [-2.036, 10.468, 5.927], [-6.336, 6.269, 5.852], [2.139, 6.248, 5.887], [-2.122, 2.087, 5.914], [-2.072, 6.248, 5.864], [-4.206, 6.227, 7.439], [-0.038, 2.238, 7.593], [-4.136, 10.373, 7.544], [-0.001, 6.265, 7.539], [0.016, 10.458, 7.669], [3.249, 8.356, 8.742], [-3.467, 4.336, 9.091], [-0.884, 4.352, 9.17], [-3.364, 8.174, 8.946], [-0.799, 8.262, 9.078], [-6.329, 6.1, 10.197], [1.951, 6.141, 10.249], [-2.272, 1.947, 10.58], [-2.297, 10.328, 10.906], [-2.258, 6.024, 12.015], [-4.435, 8.166, 11.145], [0.129, 4.003, 11.532], [-4.474, 4.12, 11.481], [3.99, 8.268, 11.307], [-0.077, 8.238, 11.555], [-5.32, 4.888, 13.706], [-1.242, 8.758, 13.587], [-4.741, 11.52, 13.472], [-0.83, 4.226, 13.676], [-7.888, 5.878, 13.761], [-6.617, 2.688, 13.88], [1.064, 6.539, 13.837], [-4.241, 8.377, 14.147], [-3.545, 2.645, 14.136], [-3.838, 5.342, 15.538], [-5.868, 6.611, 15.579], [0.228, 8.676, 15.613], [2.499, 8.045, 15.604], [0.545, 3.859, 15.709], [-1.797, 4.262, 15.782], [-1.982, 9.554, 15.692], [-4.024, 10.796, 15.708], [-6.123, 9.43, 17.082], [-6.134, 4.114, 16.603], [-1.549, 6.857, 16.203], [-1.47, 1.856, 17.008], [1.058, 7.634, 17.678], [-7.202, 6.582, 17.722], [-3.385, 9.322, 17.632], [-3.326, 4.015, 17.653], [-8.545, 3.418, 18.737], [-4.397, 6.526, 18.184], [-4.867, 1.4, 18.243], [-0.695, 4.687, 18.674], [1.638, 6.304, 19.712], [-6.62, 5.14, 19.675], [-2.65, 8.177, 19.712], [-2.521, 3.003, 19.81], [-4.66, 9.294, 19.838], [-4.628, 3.983, 19.772], [-0.545, 7.216, 19.51], [-0.33, 2.082, 19.719], [-6.509, 7.578, 20.83], [-6.531, 2.366, 21.23], [-2.816, 5.703, 21.156], [-2.685, 0.499, 20.748], [-5.25, 10.722, 21.71], [-5.422, 5.181, 21.908], [-1.217, 8.303, 21.715], [-0.954, 3.436, 21.669], [-8.182, 5.207, 22.757], [-4.135, 8.338, 22.931], [-3.538, 2.937, 22.79], [0.411, 6.121, 22.358], [-3.887, 10.887, 23.765], [-3.864, 5.502, 23.78], [0.312, 8.798, 23.591], [0.418, 3.531, 23.835], [2.41, 7.781, 23.733], [-5.9, 6.575, 23.97], [-1.814, 9.645, 23.789], [-1.639, 4.518, 23.805], [-6.275, 9.597, 25.424], [-5.875, 3.93, 25.298], [-1.626, 7.108, 25.076], [-1.93, 1.841, 25.733], [1.062, 7.914, 25.711], [-7.506, 6.237, 25.753], [-3.264, 9.632, 25.676], [-2.932, 4.726, 25.775]]}, "structure_relaxed_in_r2scan": {"lattice_angstrom": [[4.176, 8.351, 0.0], [-8.351, 4.176, 0.0], [0.627, -6.953, 44.889]], "species": ["Ni", "La", "La", "La", "As", "Ni", "As", "Ni", "Ni", "As", "Ni", "La", "Ni", "As", "Ga", "Ni", "Sb", "As", "La", "Ga", "La", "La", "Ni", "La", "Ga", "Ga", "Ga", "La", "Sb", "Sb", "Sb", "Sb", "Sb", "Ga", "Ga", "Ga", "Ga", "Ga", "As", "As", "As", "As", "As", "Ga", "Ga", "Ga", "Ga", "Ga", "Sb", "Sb", "Sb", "Sb", "Sb", "Ga", "Ga", "Ga", "Ga", "Ga", "As", "As", "As", "As", "As", "Ga", "Ga", "Ga", "Ga", "Ga", "Sb", "Sb", "Sb", "Sb", "Sb", "Ga", "Ga", "Ga", "Ga", "Ga", "As", "As", "As", "As", "As", "Ga", "Ga", "Ga", "Ga", "Ga", "Sb", "Sb", "Sb", "Sb", "Sb", "Ga", "Ga", "Ga", "Ga", "Ga", "La", "La", "La", "La", "La", "As", "As", "As", "As", "As", "Ni", "Ni", "Ni", "Ni", "La", "Ga", "La", "La", "La", "Ni", "Ni", "Ni", "Ni", "Ni", "Ni", "Ni", "Ni", "La", "La", "La", "La", "Ni", "Ni", "Ni", "Ni", "La", "La", "La", "La", "Ni", "Ni", "Ni", "Ni", "Ni", "Ni", "Ni", "Ni", "La", "La", "La", "La", "Ni", "Ni", "Ni", "Ni", "La", "La", "La", "La", "Ni", "Ni", "Ni", "Ni", "Ni", "Ni", "Ni", "Ni", "La", "La", "La", "La", "Ni", "Ni", "Ni", "Ni"], "cartesian_positions_angstrom": [[-1.003, 6.429, -18.818], [-1.276, 10.851, -17.116], [-1.388, 1.392, -17.426], [-5.847, 8.034, -16.713], [-0.685, 4.703, -17.032], [3.641, 7.275, -17.048], [-4.544, 5.313, -17.166], [-6.886, 4.686, -16.902], [-2.481, 6.364, -16.504], [-2.863, 8.622, -15.839], [-2.792, 3.858, -16.275], [0.224, 7.471, -15.949], [-4.548, 10.28, -15.107], [-3.464, 2.043, -14.848], [1.949, 5.553, -13.94], [-4.208, 8.109, -14.002], [-8.042, 4.331, -14.7], [-6.307, 7.116, -13.787], [-0.792, 3.63, -14.149], [-2.061, 6.95, -13.914], [-4.402, 4.956, -14.036], [-2.281, 10.082, -13.082], [0.007, 6.429, -12.876], [2.078, 8.292, -12.399], [-2.065, 5.476, -11.755], [-6.619, 4.942, -11.885], [-2.336, 2.888, -11.669], [-6.199, 8.42, -11.132], [-4.095, 10.628, -10.349], [-0.127, 1.988, -10.264], [-0.294, 10.417, -10.351], [-4.195, 6.12, -10.312], [-0.032, 6.412, -10.307], [-4.012, 8.41, -8.753], [-0.042, 4.231, -8.684], [0.017, 8.453, -8.64], [-4.243, 4.095, -8.662], [4.181, 8.327, -8.542], [-6.261, 4.179, -7.204], [2.135, 4.182, -7.366], [2.08, 8.345, -7.237], [-2.118, 4.154, -7.316], [-2.05, 8.358, -7.259], [-2.092, 10.438, -5.884], [-6.259, 6.3, -5.918], [2.085, 6.236, -5.922], [-2.083, 2.089, -5.902], [-2.092, 6.244, -5.918], [-4.176, 2.088, -4.326], [-4.176, 6.264, -4.326], [-4.176, 10.439, -4.326], [0.0, 2.088, -4.326], [0.0, 6.264, -4.326], [-4.176, 4.176, -2.748], [-4.176, 8.351, -2.748], [0.0, 0.0, -2.748], [0.0, 4.176, -2.748], [0.0, 8.351, -2.748], [-6.264, 4.176, -1.374], [2.088, 4.176, -1.374], [2.088, 8.351, -1.374], [-2.088, 4.176, -1.374], [-2.088, 8.351, -1.374], [-2.088, 10.439, 0.0], [-6.264, 6.264, 0.0], [2.088, 6.264, 0.0], [-2.088, 2.088, 0.0], [-2.088, 6.264, 0.0], [-4.176, 2.088, 1.579], [-4.176, 6.264, 1.579], [-4.176, 10.439, 1.579], [0.0, 2.088, 1.579], [0.0, 6.264, 1.579], [-4.176, 4.176, 3.158], [-4.176, 8.351, 3.158], [0.0, 0.0, 3.158], [0.0, 4.176, 3.158], [0.0, 8.351, 3.158], [-6.264, 4.176, 4.531], [2.088, 4.176, 4.531], [2.088, 8.351, 4.531], [-2.088, 4.176, 4.531], [-2.088, 8.351, 4.531], [-2.048, 10.486, 5.95], [-6.354, 6.26, 5.854], [2.11, 6.239, 5.912], [-2.132, 2.082, 5.933], [-2.074, 6.25, 5.866], [-4.209, 6.24, 7.425], [-0.027, 2.24, 7.568], [-4.167, 10.462, 7.55], [-0.031, 6.283, 7.581], [0.004, 10.478, 7.686], [3.118, 8.431, 8.739], [-3.508, 4.363, 9.119], [-0.919, 4.323, 9.16], [-3.415, 8.24, 8.88], [-0.846, 8.296, 9.084], [-6.427, 6.107, 10.218], [1.917, 6.192, 10.36], [-2.329, 2.001, 10.705], [-2.369, 10.351, 10.966], [-2.36, 6.031, 12.147], [-4.486, 8.158, 11.081], [0.088, 4.044, 11.529], [-4.58, 4.162, 11.502], [3.954, 8.312, 11.306], [-0.169, 8.258, 11.58], [-5.338, 4.973, 13.76], [-1.387, 8.779, 13.627], [-4.862, 11.518, 13.467], [-0.935, 4.052, 13.634], [-7.906, 5.845, 13.788], [-6.69, 2.78, 13.892], [0.874, 6.551, 13.902], [-4.314, 8.452, 14.073], [-3.66, 2.66, 14.083], [-3.878, 5.458, 15.579], [-5.913, 6.667, 15.648], [0.142, 8.738, 15.686], [2.362, 8.054, 15.595], [0.492, 3.855, 15.658], [-1.857, 4.38, 15.731], [-2.014, 9.715, 15.774], [-4.098, 10.865, 15.69], [-6.105, 9.435, 16.992], [-6.025, 4.106, 16.727], [-1.784, 7.048, 16.365], [-1.599, 2.01, 16.876], [0.967, 7.556, 17.689], [-7.327, 6.554, 17.734], [-3.384, 9.53, 17.748], [-3.325, 4.21, 17.73], [-8.806, 3.588, 18.556], [-4.609, 6.691, 18.386], [-4.736, 1.395, 18.429], [-0.595, 4.683, 18.58], [1.584, 6.33, 19.804], [-6.697, 5.232, 19.769], [-2.661, 8.272, 19.764], [-2.574, 3.064, 19.817], [-4.7, 9.378, 19.876], [-4.67, 4.108, 19.811], [-0.552, 7.291, 19.648], [-0.429, 2.102, 19.767], [-6.733, 7.709, 21.112], [-6.765, 2.522, 21.116], [-2.711, 5.663, 21.099], [-2.575, 0.459, 21.059], [-5.379, 10.641, 21.869], [-5.425, 5.351, 21.892], [-1.214, 8.497, 21.779], [-1.096, 3.334, 21.821], [-8.112, 5.206, 22.98], [-3.963, 8.318, 22.856], [-3.829, 3.049, 22.771], [0.214, 6.23, 22.624], [-3.908, 10.894, 23.859], [-3.913, 5.608, 23.824], [0.264, 8.786, 23.779], [0.252, 3.508, 24.047], [2.402, 7.747, 23.93], [-5.972, 6.635, 24.034], [-1.804, 9.761, 23.911], [-1.748, 4.564, 23.89], [-6.195, 9.547, 25.518], [-5.901, 3.996, 25.545], [-1.752, 7.216, 25.368], [-2.053, 1.869, 25.783], [1.042, 7.874, 25.867], [-7.466, 6.322, 25.948], [-3.236, 9.727, 25.834], [-3.013, 4.812, 25.846]]}}], "notes_on_the_results": {"notes": ["in cell 1 the two interfaces together are rich in the semiconductor's anions, as the search could choose among a face's endings and add atoms; a real contact with fewer to draw on could have another barrier", "at electron barriers under 0.19 eV the Fermi level is inside r²SCAN's own conduction band, whose electrons may hold the barrier up", "in its cell the two crystals have mixed, so the interface isn't abrupt: the barrier there is that of the mixed layer found, and not of the contact's own crystal and face, and the interface energy includes the heat of that reaction, as far as this thin cell and short search let it go", "the search could add or remove atoms at the chemical potentials given, as if from a reservoir, and the interface energy includes what that gained; had the two crystals been their only source, with pure elements left over or the alloy's proportions shifted, the same cells would give −1.59 J/m², or less if those elements reacted in turn", "along (001) this ordered alloy is a stack of pure planes, and the search tried only three of each face's four endings, so which parent compound's layer meets the contact, and a surplus of up to a plane, may come from that limit or from only a slight preference"]}, "run_times": ["structure search with the learned potential PET-MAD (173 atoms): 1,155 s on 16 vCPUs (AMD EPYC).", "r²SCAN relaxation in our DFT code (173 atoms): 359 s on 60 vCPUs (Intel Xeon).", "r²SCAN single point in our DFT code (173 atoms): 1,757 s on 60 vCPUs (AMD EPYC)."]}